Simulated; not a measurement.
{"formula": "BaSrCu2Se2F2", "space_group": "P4mm", "property": "band gap", "method": {"name": "HSE06, without phonons or spin–orbit coupling, but for the values that name the coupling", "program": "dft", "known_error": "In our tests on 80 compounds of Cu or Ag, HSE06 missed the measured gap by 0.35 eV on average, and was usually too narrow."}, "structure": {"cell": {"a": 4.134, "c": 9.022}, "sites": [["Ba", "1a", 0, 0, 0], ["Sr", "1b", 0.5, 0.5, 0.3323], ["Cu", "2c", 0.5, 0, 0.659], ["Se", "1a", 0, 0, 0.501], ["Se", "1b", 0.5, 0.5, 0.8199], ["F", "2c", 0.5, 0, 0.1803]], "relaxed_in": "r²SCAN", "starting_structure": "a calculated one from the Open Quantum Materials Database"}, "values": {"band_gap_eV": 2.53, "gap_type": "direct", "valence_top_at": "Γ", "conduction_bottom_at": "Γ", "least_direct_gap_eV": 2.53, "band_gap_with_spin_orbit_eV": 2.48}, "ground_state": {"method": "r²SCAN", "program": "dft", "energy_above_hull_meV_per_atom": 6, "band_gap_eV": 1.81, "magnetic_order": "none"}, "notes_on_the_results": {"notes": ["The gap with spin–orbit coupling is HSE06's, less the 0.05 eV that the coupling takes from the gap in r²SCAN on this structure."]}, "run_times": {"this_property": ["HSE06 single point (8 atoms, 64 k-points): 16 s on 16 vCPUs (AMD EPYC).", "r²SCAN+SOC single point with band energies (8 atoms, 64 k-points, with a search for the band edges over many further k-points): 30 s on 16 vCPUs (AMD EPYC).", "Together these used 12 vCPU-minutes.", "Of these, the runs added for a study of the band edges with spin–orbit coupling (methods run: r²SCAN+SOC) used 8.0 vCPU-minutes.", "A calculation may also rest on runs that weren't added for it."]}}